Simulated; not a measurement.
{"material": "Ta₂AlC on AlN(10-10)", "family": "contacts to nitride semiconductors", "design": {"semiconductor": "AlN", "face": "(10-10)", "contact": "Ta2AlC"}, "name": "Ta₂AlC on AlN(10-10)", "semiconductor": "AlN", "semiconductor_face": "(10-10)", "contact": "Ta2AlC", "contact_structure": "MAX phase", "contact_space_group": "P6_3/mmc", "spin": "none, so any magnetic order is left out", "terminating_element": null, "segregated_element": null, "method": "Periodic cells of alternating semiconductor and contact, each with two interfaces and its own orientation of the contact, which takes the strain. The learned potential PET-MAD chose each cell's endings and arrangement. Our DFT code then relaxed all but the semiconductor's middle in r²SCAN (PAW, 480 eV). A barrier joins r²SCAN's Fermi level to the bulk's HSE06 band edges through the electrostatic potential in that middle, with spin–orbit coupling in the valence edge. It and the interface energy are means of the cell's two interfaces. The interface energy is against the bulk semiconductor and the strained contact, whose strain energy is the learned potential's, at the chemical potentials given, and against the pure element for any added atoms. A relaxation has settled once its forces are under 0.12 eV/Å and the next step promises under 0.03 eV, or once they are under 0.35 eV/Å and two steps have gained under 0.03 eV.", "check_against_measurements": {"summary": "This method failed its comparison with measurements on such contacts. Against published electron barriers of 13 contacts on GaN and AlN, it was 1.16 eV off (root mean square), though studies of n-type and p-type layers differ by more than that among themselves. Within one study, the difference between two contacts was 1.00 eV off, which is worse than the 0.42 eV of predicting none. AlGaN₂, BN, most compounds and interface energies are unchecked. That comparison came before the search was made to favour stoichiometric faces, and a rerun of most of its cases was still worse than predicting none. The calculated gaps of GaN and AlN are 3.15 and 5.61 eV, against a measured 3.43 (Liu et al., MRS Proceedings) and 6.02 (Physical Review B 82, 075208, 2010). So these values are this method's, and aren't known to be a real contact's.", "properties": {}}, "notes": ["with one cell, the barrier is that of the arrangement found, and another search could give a different one", "every interface is clean and at 0 K; the search lets the outer 3 to 4 Å of each crystal mix, which for a reactive metal can take up most or all of the contact, as that may be only 11 Å thick", "the search is short and can miss the lowest arrangement, and the barriers have no image lowering or band bending", "the k-mesh is shifted to leave out the zone's centre, so states at a band's very edge aren't sampled; a negative barrier means that the Fermi level lies in the band, and its size is rough", "VASP supplied the band edges' small steps from the k-mesh to the true extrema, and the spin–orbit shift"], "electron_barrier_eV": 2.61, "hole_barrier_eV": 3.0, "hse06_band_gap_eV": 5.61, "interface_energy_J_per_m2": 2.29, "values_are": "means over the cells", "cells_without_a_result": 0, "barrier_standard_error_eV": 0.27, "barrier_standard_error_is": "from the 0.27 eV by which such a contact's cells usually scatter", "chemical_potentials_against_the_elements_eV": {"Al": -0.83, "N": -2.43, "Ta": -0.41, "C": -0.83}, "cells": [{"contact_face": "(0001)", "contact_strains_percent": [1.0, -6.7], "area_angstrom2": 30.9, "formula": "C16Al48N36Ta32", "electron_barrier_eV": 2.61, "hole_barrier_eV": 3.0, "interface_energy_J_per_m2": 2.29, "k_mesh": [6, 6, 1], "largest_force_eV_per_angstrom": 0.064, "relaxation_settled": true, "thickest_mixed_layer_angstrom": 0.0, "contact_atoms": 60, "contact_atoms_over_3.6_angstrom_from_the_semiconductors": 52, "structure_from_the_learned_potential": {"lattice_angstrom": [[3.106, 4.974, 0.0], [-3.106, 4.974, 0.0], [1.551, -2.495, 50.968]], "species": ["Ta", "Ta", "Ta", "Ta", "C", "C", "C", "C", "Ta", "Ta", "Ta", "Ta", "Al", "Al", "N", "N", "N", "N", "Al", "Al", "N", "N", "Al", "Al", "N", "N", "Al", "Al", "Al", "N", "Al", "N", "Al", "N", "Al", "N", "Al", "N", "Al", "N", "Al", "N", "Al", "N", "Al", "N", "Al", "N", "Al", "N", "Al", "N", "Al", "N", "Al", "N", "Al", "N", "Al", "N", "Al", "N", "Al", "N", "Al", "N", "Al", "N", "Al", "Al", "N", "N", "Al", "Al", "N", "N", "Al", "Al", "N", "N", "N", "N", "Al", "Al", "Ta", "Ta", "Ta", "Ta", "C", "C", "C", "C", "Ta", "Ta", "Ta", "Ta", "Al", "Al", "Al", "Al", "Ta", "Ta", "Ta", "Ta", "C", "C", "C", "C", "Ta", "Ta", "Ta", "Ta", "Al", "Al", "Al", "Al", "Ta", "Ta", "Ta", "Ta", "C", "C", "C", "C", "Ta", "Ta", "Ta", "Ta", "Al", "Al", "Al", "Al"], "cartesian_positions_angstrom": [[1.552, 7.151, -16.067], [-1.554, 7.151, -16.067], [-0.002, 9.611, -16.027], [-0.002, 4.638, -16.027], [0.001, 1.394, -14.781], [0.001, 6.367, -14.781], [-1.551, 3.828, -14.708], [1.555, 3.828, -14.708], [-1.551, 5.548, -13.575], [1.555, 5.548, -13.575], [0.002, 3.036, -13.268], [0.002, 8.01, -13.268], [-0.0, 9.964, -11.187], [-0.0, 4.99, -11.187], [-0.001, 3.107, -11.184], [-0.001, 8.081, -11.184], [-1.554, 5.587, -10.316], [1.552, 5.587, -10.316], [1.552, 7.474, -10.323], [-1.554, 7.474, -10.322], [-1.554, 3.081, -8.533], [1.552, 3.081, -8.533], [1.552, 4.974, -8.495], [-1.553, 4.974, -8.495], [-0.001, 0.598, -7.627], [-0.001, 5.571, -7.627], [-0.001, 7.47, -7.619], [-0.001, 2.497, -7.619], [0.0, 4.986, -5.816], [-0.0, 3.088, -5.838], [0.0, 0.012, -5.816], [-0.0, 8.062, -5.838], [-1.553, 2.501, -4.931], [1.553, 5.576, -4.931], [1.553, 2.501, -4.931], [-1.553, 5.576, -4.931], [1.553, 4.988, -3.138], [1.553, 3.089, -3.138], [-1.553, 4.988, -3.138], [-1.553, 3.089, -3.138], [0.0, 2.501, -2.242], [0.0, 0.602, -2.242], [0.0, 7.475, -2.242], [0.0, 5.576, -2.242], [0.0, 0.014, -0.448], [0.0, 8.062, -0.448], [0.0, 4.988, -0.448], [0.0, 3.089, -0.448], [1.553, 2.501, 0.448], [-1.553, 5.576, 0.448], [-1.553, 2.501, 0.448], [1.553, 5.576, 0.448], [-1.553, 4.988, 2.242], [-1.553, 3.089, 2.242], [1.553, 4.988, 2.242], [1.553, 3.089, 2.242], [0.0, 7.475, 3.138], [0.0, 5.576, 3.138], [0.0, 2.501, 3.138], [0.0, 0.602, 3.138], [0.0, 4.988, 4.931], [0.0, 3.089, 4.931], [0.0, 0.014, 4.931], [0.0, 8.062, 4.931], [-1.553, 2.5, 5.816], [1.553, 5.576, 5.838], [1.553, 2.5, 5.816], [-1.553, 5.576, 5.838], [-1.552, 4.986, 7.619], [1.553, 4.986, 7.619], [-1.552, 3.086, 7.626], [1.554, 3.086, 7.626], [0.001, 7.464, 8.495], [0.001, 2.49, 8.495], [-0.0, 5.57, 8.534], [0.0, 0.597, 8.534], [0.001, 9.962, 10.323], [0.001, 4.989, 10.323], [0.002, 8.074, 10.316], [0.002, 3.101, 10.316], [-1.553, 5.596, 11.189], [1.553, 5.596, 11.189], [-1.551, 7.481, 11.186], [1.555, 7.481, 11.186], [-1.554, 5.532, 13.271], [1.551, 5.532, 13.271], [-0.002, 8.039, 13.582], [-0.002, 3.065, 13.582], [-0.002, 1.347, 14.712], [-0.002, 6.32, 14.712], [-1.554, 3.886, 14.783], [1.552, 3.886, 14.783], [1.551, 7.131, 16.029], [-1.555, 7.131, 16.029], [-0.001, 9.644, 16.073], [-0.001, 4.67, 16.073], [-0.006, 2.937, 18.33], [-1.558, 5.434, 18.34], [1.548, 5.434, 18.34], [-0.006, 7.91, 18.33], [-0.004, 4.652, 20.609], [-1.557, 7.14, 20.614], [1.549, 7.14, 20.614], [-0.004, 9.625, 20.609], [-1.554, 3.852, 21.91], [-0.001, 1.364, 21.91], [-0.001, 6.338, 21.91], [1.552, 3.852, 21.91], [-0.002, 3.052, 23.208], [-1.555, 5.539, 23.21], [1.551, 5.539, 23.21], [-0.002, 8.026, 23.208], [-0.007, 4.758, 25.488], [-1.56, 7.245, 25.488], [1.546, 7.245, 25.488], [-0.007, 9.731, 25.488], [-0.004, 3.047, 27.765], [-1.556, 5.533, 27.764], [1.549, 5.533, 27.764], [-0.004, 8.02, 27.765], [-1.554, 3.844, 29.062], [-0.001, 1.356, 29.062], [-0.001, 6.33, 29.062], [1.552, 3.844, 29.062], [-0.001, 4.644, 30.363], [-1.554, 7.132, 30.359], [1.552, 7.132, 30.359], [-0.001, 9.618, 30.363], [-0.004, 2.924, 32.643], [-1.557, 5.423, 32.634], [1.548, 5.423, 32.634], [-0.004, 7.898, 32.643]]}, "structure_relaxed_in_r2scan": {"lattice_angstrom": [[3.106, 4.974, 0.0], [-3.106, 4.974, 0.0], [1.551, -2.492, 50.888]], "species": ["Ta", "Ta", "Ta", "Ta", "C", "C", "C", "C", "Ta", "Ta", "Ta", "Ta", "Al", "Al", "N", "N", "N", "N", "Al", "Al", "N", "N", "Al", "Al", "N", "N", "Al", "Al", "Al", "N", "Al", "N", "Al", "N", "Al", "N", "Al", "N", "Al", "N", "Al", "N", "Al", "N", "Al", "N", "Al", "N", "Al", "N", "Al", "N", "Al", "N", "Al", "N", "Al", "N", "Al", "N", "Al", "N", "Al", "N", "Al", "N", "Al", "N", "Al", "Al", "N", "N", "Al", "Al", "N", "N", "Al", "Al", "N", "N", "N", "N", "Al", "Al", "Ta", "Ta", "Ta", "Ta", "C", "C", "C", "C", "Ta", "Ta", "Ta", "Ta", "Al", "Al", "Al", "Al", "Ta", "Ta", "Ta", "Ta", "C", "C", "C", "C", "Ta", "Ta", "Ta", "Ta", "Al", "Al", "Al", "Al", "Ta", "Ta", "Ta", "Ta", "C", "C", "C", "C", "Ta", "Ta", "Ta", "Ta", "Al", "Al", "Al", "Al"], "cartesian_positions_angstrom": [[1.553, 7.169, -16.079], [-1.553, 7.169, -16.079], [0.0, 9.621, -16.053], [0.0, 4.647, -16.053], [0.0, 1.41, -14.811], [0.0, 6.384, -14.811], [-1.553, 3.829, -14.739], [1.553, 3.829, -14.739], [-1.553, 5.562, -13.643], [1.553, 5.562, -13.643], [0.0, 3.04, -13.29], [0.0, 8.014, -13.29], [-0.0, 9.987, -11.203], [-0.0, 5.013, -11.203], [-0.0, 3.115, -11.189], [-0.0, 8.089, -11.189], [-1.553, 5.597, -10.296], [1.553, 5.597, -10.296], [1.553, 7.481, -10.338], [-1.553, 7.481, -10.338], [-1.553, 3.089, -8.53], [1.553, 3.089, -8.53], [1.553, 4.982, -8.506], [-1.553, 4.982, -8.506], [-0.0, 0.601, -7.619], [-0.0, 5.574, -7.619], [-0.0, 7.474, -7.629], [-0.0, 2.501, -7.629], [-0.0, 4.987, -5.825], [-0.0, 3.088, -5.833], [-0.0, 0.013, -5.825], [-0.0, 8.062, -5.833], [-1.553, 2.501, -4.931], [1.553, 5.576, -4.931], [1.553, 2.501, -4.931], [-1.553, 5.576, -4.931], [1.553, 4.988, -3.138], [1.553, 3.089, -3.138], [-1.553, 4.988, -3.138], [-1.553, 3.089, -3.138], [0.0, 2.501, -2.242], [0.0, 0.602, -2.242], [0.0, 7.475, -2.242], [0.0, 5.576, -2.242], [0.0, 0.014, -0.448], [0.0, 8.062, -0.448], [0.0, 4.988, -0.448], [0.0, 3.089, -0.448], [1.553, 2.501, 0.448], [-1.553, 5.576, 0.448], [-1.553, 2.501, 0.448], [1.553, 5.576, 0.448], [-1.553, 4.988, 2.242], [-1.553, 3.089, 2.242], [1.553, 4.988, 2.242], [1.553, 3.089, 2.242], [0.0, 7.475, 3.138], [0.0, 5.576, 3.138], [0.0, 2.501, 3.138], [0.0, 0.602, 3.138], [0.0, 4.988, 4.931], [0.0, 3.089, 4.931], [0.0, 0.014, 4.931], [0.0, 8.062, 4.931], [-1.553, 2.5, 5.827], [1.553, 5.575, 5.834], [1.553, 2.5, 5.827], [-1.553, 5.575, 5.834], [-1.553, 4.988, 7.632], [1.553, 4.988, 7.632], [-1.553, 3.088, 7.622], [1.553, 3.088, 7.622], [-0.0, 7.469, 8.511], [-0.0, 2.496, 8.511], [-0.0, 5.575, 8.534], [-0.0, 0.602, 8.534], [-0.0, 9.968, 10.344], [-0.0, 4.994, 10.344], [-0.0, 8.083, 10.301], [-0.0, 3.11, 10.301], [-1.553, 5.601, 11.198], [1.552, 5.601, 11.198], [-1.554, 7.5, 11.21], [1.552, 7.5, 11.21], [-1.554, 5.525, 13.299], [1.552, 5.525, 13.299], [-0.001, 8.047, 13.654], [-0.001, 3.074, 13.654], [-0.001, 1.341, 14.75], [-0.001, 6.314, 14.75], [-1.554, 3.895, 14.822], [1.552, 3.895, 14.822], [1.552, 7.132, 16.065], [-1.554, 7.132, 16.065], [-0.001, 9.654, 16.091], [-0.001, 4.681, 16.091], [-0.001, 2.917, 18.338], [-1.554, 5.414, 18.354], [1.552, 5.414, 18.354], [-0.001, 7.891, 18.338], [-0.001, 4.661, 20.603], [-1.554, 7.148, 20.602], [1.552, 7.148, 20.602], [-0.001, 9.635, 20.603], [-1.554, 3.85, 21.898], [-0.001, 1.363, 21.897], [-0.001, 6.337, 21.897], [1.552, 3.85, 21.898], [-0.001, 3.038, 23.194], [-1.554, 5.526, 23.192], [1.552, 5.526, 23.192], [-0.001, 8.012, 23.194], [-0.001, 4.787, 25.452], [-1.554, 7.272, 25.452], [1.552, 7.272, 25.452], [-0.001, 9.76, 25.452], [-0.002, 3.038, 27.71], [-1.554, 5.525, 27.712], [1.552, 5.525, 27.712], [-0.002, 8.011, 27.71], [-1.554, 3.849, 29.006], [-0.002, 1.362, 29.007], [-0.002, 6.336, 29.007], [1.552, 3.849, 29.006], [-0.002, 4.66, 30.301], [-1.554, 7.147, 30.302], [1.552, 7.147, 30.302], [-0.002, 9.633, 30.301], [-0.002, 2.915, 32.564], [-1.554, 5.411, 32.549], [1.551, 5.411, 32.549], [-0.002, 7.888, 32.564]]}}], "notes_on_the_results": {"known_limit": "This design's search didn't favour stoichiometric faces.", "notes": ["the chemical potentials given are in the middle of the range that the two crystals allow; the search could add or remove atoms at those, as if from a reservoir, and the interface energy includes what that gained; had the two crystals been their only source, with pure elements left over, the same cells would give about 3.2 J/m², or less if those elements reacted in turn"]}, "run_times": ["structure search with the learned potential PET-MAD (132 atoms): 512 s on 16 vCPUs (AMD EPYC).", "r²SCAN relaxation in our DFT code (132 atoms): 292 s on 16 vCPUs (AMD EPYC).", "r²SCAN single point in our DFT code (132 atoms): 481 s on 16 vCPUs (AMD EPYC)."]}